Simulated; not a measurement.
{"formula": "La14InSn", "space_group": "P4/mmm", "property": "magnetic ground state among collinear orders", "method": {"name": "r²SCAN", "program": "dft", "known_error": "On metals with no moment on V to Ni or in an f shell in our tests, it told rightly whether a magnet has a net moment or is an antiferromagnet in 4 of 7, gave moments to 7 of 18 that have no magnetic order, and made weak magnets' moments several times too large. Its competing phases and elements may have used any of our builds. Put on one zero, their energies agreed within 0.13 meV per atom in nine of ten, but about one magnetic run in fifty ended in another state."}, "notes": ["The moments are spins alone, and a site's is that within a sphere whose radius is about 0.4 of its atom's shortest bond.", "A label such as La3 counts that element's sites, in the structure's order.", "The values with spin–orbit coupling rest on a further run, with no atom moved and the spins started along c. All the others leave it out."], "caution": "Some of these results are doubtful; see the notes after them.", "values": {"magnetic_order": "antiferromagnetic", "kind_of_order_is_decided_in_this_method": true, "net_moment_μB_per_formula_unit": 0.0, "site_moments_μB": {"La3": [0.43, -0.43], "La5": [0.18, -0.18], "Sn": [0.04, -0.04]}, "with_spin_orbit": {"sizes_of_spin_moments_μB": {"La": {"from": 0.0, "to": 0.42}}}, "without_it_on_the_same_k_points": {"sizes_of_spin_moments_μB": {"La": {"from": 0.0, "to": 0.42}}}, "list_of_orders": [{"order": "weak moments", "energy_meV_per_magnetic_atom": -39}, {"order": "the ground state's order (spins opposed in none of the La5–La5 pairs at 3.58 Å, all of the La3–La5 pairs at 3.60 Å, none of the La5–La5 pairs at 5.06 Å, none of the La3–La3 pairs at 5.09 Å and none of the La5–La5 pairs at 5.09 Å)", "energy_meV_per_magnetic_atom": -37}, {"order": "spins opposed in none of the La5–La5 pairs at 3.58 Å, none at 5.06 Å and 1/3 at 5.09 Å (0.2 μB on only 4/5 of the La)", "energy_meV_per_magnetic_atom": -36}, {"order": "no moments", "energy_meV_per_magnetic_atom": 0}]}, "structure": {"cell": {"a": 7.315, "c": 10.466}, "sites": [["La", "1a", 0, 0, 0], ["La", "1c", 0.5, 0.5, 0], ["La", "2e", 0, 0.5, 0.5], ["La", "2f", 0, 0.5, 0], ["La", "8r", 0.2508, 0.2508, 0.2591], ["In", "1b", 0, 0, 0.5], ["Sn", "1d", 0.5, 0.5, 0.5]], "relaxed_in": "r²SCAN", "starting_structure": "a calculated one from the Alexandria database"}, "ground_state": {"method": "r²SCAN", "program": "dft", "energy_above_hull_meV_per_atom": 16}, "notes_on_the_results": {"notes": ["By their coarse meshes of k-points, the list's energies can be several meV off.", "Spins are parallel out to 10.34 Å, and opposed in all of the La3–La3 pairs at 10.47 Å and in none at 11.57 Å. That leaves out the La atoms with smaller moments. The spins form alternating (001) layers, 10.5 Å apart. Only some starts reach its moments, and DFT often gives such a metal moments that the real one lacks, so this one's may not be real.", "This is the lowest state found from 66 collinear starts. The list's distances and energies, per magnetic atom, are from rougher runs with fewer k-points, on the structure relaxed from parallel spins. With the two compared states relaxed and with the full k-points, this state lies 70 meV per magnetic atom below the state without moments. The list leaves out further states, from −31 up. The atoms that count as magnetic here are 1/7 of the La."]}}